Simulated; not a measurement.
{"formula": "InSb", "space_group": "P6_3mc", "property": "dielectric response", "method": {"name": "r²SCAN perturbation theory for the field, and r²SCAN+rVV10 finite displacements for the vibrations, at 0 K", "program": "dft", "known_error": "In our tests against measurements, in r²SCAN, electronic permittivities were typically 5% off (81 crystals)."}, "notes": ["The remaining notes are on the crystal's structure and ground state.", "A real form can lie above another if it is made at high pressure or temperature. DFT can also misrank two forms, as r²SCAN puts rutile above anatase, and hcp Co above bcc.", "With spin–orbit coupling a gap in r²SCAN+rVV10 is usually too narrow, so it needn't be nearer the real one than the gap without."], "caution": "Some of these results are doubtful; see the notes after them.", "values": {"static_permittivity": null, "electronic_permittivity": null, "ionic_permittivity": null, "refractive_index": null, "principal_refractive_indices": null, "birefringence": null, "reflectance_below_the_gap": null, "electronic_polarisability_Å3_per_formula_unit": null, "static_permittivity_tensor": null, "electronic_permittivity_tensor": null, "born_charges_e": null, "infrared_active_frequencies_cm-1": null, "permittivity_that_each_adds": null, "other_optical_frequencies_cm-1": null, "highest_polar_longitudinal_frequency_cm-1": null}, "structure": {"cell": {"a": 4.598, "c": 7.575}, "sites": [["In", "2b", "1/3", "2/3", 0], ["Sb", "2b", "1/3", "2/3", 0.3738]], "relaxed_in": "r²SCAN+rVV10", "starting_structure": "a calculated one from the Materials Project"}, "ground_state": {"method": "r²SCAN+rVV10", "program": "dft", "energy_above_hull_meV_per_atom": 9, "magnetic_order": "none"}, "notes_on_the_results": {"notes": ["The numbers that follow are only as calculated, and are too unsure to count as results. In r²SCAN+rVV10 the least direct gap is only 0.13 eV, which is too small for us to rely on the response to a field.", "Electronic permittivity ε∞, with the ions held: 14.87 in the plane of a and b and 14.95 along c, with a mean of 14.90. Well below the gap and above the vibrations, the mean gives a refractive index of 3.859, and the birefringence is 0.010, with the higher index for a field along c.", "Born charges in e, as means over directions: In +2.21, Sb −2.21.", "Static permittivity, with the ions free and the cell held: 16.6 in the plane of a and b and 17.1 along c, with a mean of 16.8. Of the 1.86 that the ions add to the mean permittivity, 1.13 comes from the vibration at 179 cm⁻¹ (kinetic energy 51% In and 49% Sb) and 0.72 from that at 177 cm⁻¹ (51% In and 49% Sb). The polar vibrations' mean frequency, weighted by what each adds and taken over inverse squares, is 178 cm⁻¹.", "Optical vibrations at Γ, without the longitudinal shift, in cm⁻¹: 29 (×2), 130, 161, 173 (×2), 177*, 179* (×2). Those marked * are infrared-active. The lowest optical vibration's kinetic energy is 51% In and 49% Sb, and the highest one's 51% In and 49% Sb. With the field that a long polar wave brings, the highest frequency in any direction is 190 cm⁻¹.", "Spin–orbit coupling closes the gap in r²SCAN+rVV10, so these values, which leave it out, may be far off.", "The remaining notes are on the crystal's structure and ground state.", "The crystal lies 9 meV per atom above another structure of this formula, a measured one (COD 1538815) in space group F-43m.", "In r²SCAN+rVV10, a gap as narrow as this crystal's is often half the real one, or less."]}, "run_times": {"this_property": ["r²SCAN+rVV10 finite-difference Γ-point phonons with their ground state (4 atoms, 320 k-points): 27 s on 16 vCPUs (AMD EPYC).", "r²SCAN DFPT permittivity and Born charges with their ground state (4 atoms, 320 k-points, 3,240-point k-mesh for the field's response in a reduced basis): 4.2 min on 4 vCPUs (AMD EPYC).", "Together these used 24 vCPU-minutes."]}}